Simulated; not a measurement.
{"formula": "K6AuH2F3", "space_group": "C2/m", "property": "spin–orbit splittings at the band edges", "method": {"name": "r²SCAN with spin–orbit coupling", "program": "dft", "known_error": "In our tests on 11 semiconductors with no atom heavier than tellurium, r²SCAN's split-off energies were typically 5% under the measured ones (in Carrier and Wei, arXiv:cond-mat/0403409), while its gaps are usually too narrow, and its spin splittings have had only one test against measurement (Sakano et al., arXiv:1205.3005)."}, "notes": ["The bands, and so the gap, were made self-consistent with spin–orbit coupling, with no atom moved.", "The crystal has an inversion, which with time reversal keeps every level twofold, so no band's spins are split.", "Coordinates of k are in the reciprocal axes of the conventional cell.", "The remaining notes are on the crystal's structure and ground state.", "In our tests on compounds of Rh, Ir, Pd, Pt or Au with oxygen or a halogen, the gap in r²SCAN was typically 30 to 50% narrower than HSE06's, which may itself be too wide."], "values": {"r²SCAN_gap_without_the_coupling_eV": 3.0, "r²SCAN_gap_with_the_coupling_eV": 2.93, "valence_top_at": "near k = (0.5, 0.36, 0.21)", "conduction_bottom_at": "zone-boundary point k = (1, 0, −0.5)", "valence_spin_splitting_meV": 0, "valence_spin_splitting_coefficient_α_eV_Å": 0, "conduction_spin_splitting_meV": 0, "conduction_spin_splitting_coefficient_α_eV_Å": 0}, "structure": {"cell": {"a": 17.679, "b": 3.961, "c": 8.143, "beta": 104.29}, "sites": [["K", "4i", 0.1655, 0, 0.5858], ["K", "4i", 0.1801, 0, 0.0828], ["K", "4i", 0.4916, 0, 0.2882], ["Au", "2a", 0, 0, 0], ["H", "4i", 0.3302, 0, 0.6611], ["F", "2c", 0, 0, 0.5], ["F", "4i", 0.3322, 0, 0.1764]], "relaxed_in": "r²SCAN", "starting_structure": "a calculated one from the Alexandria database"}, "ground_state": {"method": "r²SCAN", "program": "dft", "energy_above_hull_meV_per_atom": 70, "magnetic_order": "none"}, "notes_on_the_results": {"notes": ["Without the coupling, neither edge is a threefold level that lies clear of the other bands, so no split-off energy is given."]}, "run_times": {"this_property": ["r²SCAN+SOC single point with band energies (12 atoms, 36 k-points, with a search for the band edges over many further k-points): 16 s on 16 vCPUs (Intel Xeon)."]}}